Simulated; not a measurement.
{"formula": "NiGeTeO6", "space_group": "P-31c", "property": "refractive index and optical absorption", "method": {"name": "r²SCAN+U by independent particles, moved to HSE06's gap, without excitons, local fields, phonons or spin–orbit coupling", "program": "dft", "known_error": "We have no test on magnets, and in our tests on 54 other crystals with direct gaps over 1.2 eV, it missed the refractive index measured below the gap by 3% on average."}, "notes": ["In a magnet one shift for all transitions is crude, and those within an ion's own shell, which colour many such crystals, are missing. If p, d or f levels of Te form a band edge, spin–orbit coupling mixes them, which can shrink the spread between polarisations.", "The onsets share the error of HSE06's gap. In our tests on 44 magnetic insulators of 3d metals, HSE06 missed the measured gap, mostly an edge of absorption, by 0.7 eV on average, and was usually too wide.", "The remaining notes are on the crystal's structure and ground state.", "In our tests on oxides of divalent Mn or Ni, the gap in r²SCAN with a U was mostly too narrow, by up to 1.8 eV.", "r²SCAN+U can choose the wrong magnetic order, or give one to a crystal that really has none."], "values": {"refractive_index_at_long_wavelengths": 1.94, "electronic_permittivity": 3.77, "refractive_index_at_589_nm": 1.97, "refractive_index_at_589_nm_by_polarisation": {"across c": 2.0, "along c": 1.93}, "birefringence_at_long_wavelengths": 0.071, "birefringence_at_589_nm": 0.071, "abbe_number": 41, "onset_of_direct_absorption_at_1_per_μm_eV": 4.51, "onset_above_band_gap_eV": 0.46, "onset_of_direct_absorption_at_10_per_μm_eV": 5.26, "direct_absorption_at_589_nm_per_μm": 0, "efficiency_of_an_ideal_solar_cell_0.5_μm_thick_by_direct_absorption_percent": 0.0}, "structure": {"cell": {"a": 4.97, "c": 8.908}, "sites": [["Ni", "2b", 0, 0, 0], ["Ge", "2c", "1/3", "2/3", 0.25], ["Te", "2d", "2/3", "1/3", 0.25], ["O", "12i", 0.005, 0.3579, 0.1335]], "relaxed_in": "r²SCAN+U (U = 2.4 eV on Ni)", "starting_structure": "a calculated one from the Alexandria database"}, "ground_state": {"method": "r²SCAN+U", "program": "dft", "energy_above_hull_meV_per_atom": 18, "magnetic_order": "antiferromagnetic"}, "notes_on_the_results": {"notes": ["Every transition is moved up by 1.17 eV, which makes the least direct gap 4.47 eV, as in HSE06. The band gap in HSE06 is 4.05 eV, and without phonons nothing is absorbed between the two.", "The transition across r²SCAN+U's least direct gap, at Γ, is allowed: its Kane energy 2|p|²/m is 1.71 eV, as a mean over polarisations (0.02 across c and 5.1 along c). That is summed over the 3 transitions within about 0.03 eV of the lowest.", "Some polarisation reaches 1 per μm at 4.47 eV, and at 4.96 eV all of them do, a spread of 0.49 eV. By axis, it is first reached at 4.96 eV across c and 4.47 eV along c.", "Up to 11 eV, the mean ε₂, smoothed, has a peak of 2.7 at 6.9 eV."]}, "run_times": {"this_property": ["HSE06 single point with band energies (18 atoms, 48 k-points, bands at 3 k-points, spin-polarised): 2.3 min on 16 vCPUs (Intel Xeon).", "r²SCAN+U single point with independent-particle optics, 2 runs (18 atoms, 320 k-points, spin-polarised): 28 s (1 k-point for the optics, 37 empty bands) and 13 min (56 empty bands) on 16 vCPUs (AMD EPYC).", "Together these used 4.3 vCPU-hours."]}}